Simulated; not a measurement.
{"subject": "Segregation of S in place of Ru to the metastable form of the coincidence interface of RuAl(110) with O-terminated α-quartz SiO2(0001)", "series": ["Guests in place of Ru at the metastable form of the coincidence interface of RuAl(110) with O-terminated α-quartz SiO2(0001), in which the guest changes", "S in place of Ru at the interfaces of RuAl (CsCl type), in which the other material or the faces that meet changes"], "method": "Plane-wave PAW r²SCAN, at a cutoff of 540 eV, with no spin–orbit coupling, zero-point energy or entropy. The periodic cell has 234 sites and one guest for every 1.26 nm² of the interface, 8.4 Å from its images. Its size is fixed, and its second interface, whose atoms are held, is 13.8 Å away across the RuAl. The learned potential PET-MAD proposed forms at the interface from 67 starts. r²SCAN relaxed 8 of those forms, mostly the likeliest to be lowest. The perfect crystal, in a cell of 128 sites, was searched likewise. Throughout, the perfect crystal included, the guest replaces one Ru atom. It may prefer another sort of site, which isn't compared here. A guest beside a vacancy wasn't tried, and a large one may lie lower there. Nor was it tried on the sites of the SiO2 or inside that, where it may lie lower. Relaxations ran to 0.015 eV/Å, looser than the program's default, on 3 k-points with a Gaussian smearing of 0.25 eV. Each energy is a single point on 19 k-points, at a smearing of 0.15 eV, with a search for lower electronic states, extrapolated to no smearing. In those the program solves a few k-points and interpolates to the rest, which isn't its default, and the search's trials take a coarser mesh. The other cells' meshes are about as dense. The other methods are such single points on r²SCAN's lowest structures, scaled to their own volume of RuAl: PBEsol (510 eV, lengths × 0.9975) and RPBE (510 eV, lengths × 1.0131). Neighbours are an element's atoms up to 1.25 times as far as its nearest. A segregation energy is a form's energy less that of the guest's lowest form in the perfect crystal, so a negative one means that the interface binds it. Whether the guest would dissolve or precipitate isn't tested.", "known_errors": "In our tests on 6 cases at interfaces, twice the area moved the lowest segregation energy by 0.04 eV on average (8% of the mean size, and at most 0.11 eV), and the change in the work of separation by 0.07 eV on average (8% of the mean size, and at most 0.18 eV). Harder searches on other potentials found a form over 0.05 eV lower, in the bulk or at the interface, in none of 20 random cases, and on the faces in 4 of 20. None of those tests had a compound wire or SiO2. ", "lab_check": "Too few measurements could be compared to pass or fail our segregation energies at interfaces. Against the only one, a loosely measured enthalpy at Al's interface with Al₂O₃, r²SCAN bound the guest too weakly, by 57% of the measured size.", "clean_interface": {"method": "r²SCAN", "surface_cells_of_wire_and_partner": [10, 6], "angle_between_their_shortest_lattice_vectors_deg": 0.0, "wire_strain_percent": 0, "partner_principal_strains_percent": [1.1, -1.0], "wire_thickness_A": 13.8, "partner_thickness_A": 10.8, "wire_atoms_in_a_full_layer": 20, "wire_atoms_added_at_the_interface": 12, "wires_outer_layers": [{"atoms": 12, "spacing_from_the_partners_first_layer_A": 1.1}], "pairs_across_the_interface": {"Al-O": {"shortest_A": 1.73, "within_2.24_A": {"pairs_per_nm2": 11.9, "mean_A": 1.87}}, "Al-Si": {"shortest_A": 2.62, "within_2.78_A": {"pairs_per_nm2": 0.8, "mean_A": 2.62}}, "Ru-O": {"shortest_A": 2.02, "within_2.54_A": {"pairs_per_nm2": 5.6, "mean_A": 2.19}}, "Ru-Si": {"shortest_A": 2.67, "within_3.08_A": {"pairs_per_nm2": 1.6, "mean_A": 2.83}}}, "work_of_separation_J_m2": 5.75, "parted_face": "The faces keep the interface's own arrangement or number of atoms, so they aren't both perfect.", "work_of_adhesion_against_a_perfect_face_J_m2": 5.1, "work_of_parting_one_layer_within_the_wire_J_m2": 2.83, "bonds_that_the_partners_bare_face_formed_A": {"O-O": [1.45, 1.61, 1.61, 1.62, 1.62]}, "partner": "Every layer of it has distorted, by 0.16 to 1.11 Å.", "doubts": ["Some of these results are doubtful; see the notes after them."], "found_by": "learned potentials' searches over translations and the number of the wire's formula units, with the lowest forms relaxed in r²SCAN. The orientation and termination were chosen, and the interface was kept sharp.", "antisites": "The clean interface already has Ru on sites of the crystal's Al (0.5 to 2.6 Å from the plane). Sites here are named by their atoms in the clean cell. So a guest or vacancy in such an atom's place is really on the other sublattice, and its binding includes that antisite's removal, while the other element in its place restores the crystal's order.", "notes_on_the_results": {"doubts": ["It has an electronic state 0.21 eV a cell below the one in which it was relaxed."]}}, "doubts": ["Some of these results are doubtful; see the notes after them."], "in_the_perfect_crystal": [{"form": "in place of Ru", "r²SCAN": {"site_without_the_guest": {"neighbours": "8 Al at a mean 2.58 Å and 6 Ru at a mean 2.98 Å", "Voronoi_volume_A3": 13.3}, "guest_off_that_site_A": 0.57, "guest_to_neighbours_A": {"Al": [2.34, 2.62, 2.62, 2.62, 2.91, 2.91, 2.92], "Ru": [2.57, 2.58, 2.58]}, "guest_Voronoi_volume_A3": 14.4, "largest_move_of_the_host_A": 0.32, "guest_Bader_charge_e": -1.23}}], "at_the_interface": [{"form": "in place of Ru, 0.9 Å from the plane", "such_places_per_nm2": 0.79, "note": "The guest has parted from the site that it emptied or the atom that it pushed out, so this is two defects.", "r²SCAN": {"site_without_the_guest": {"neighbours": "2 O at a mean 2.29 Å, 2 Ru at a mean 2.50 Å, 5 Al at a mean 2.72 Å and 1 Si at a mean 2.67 Å", "Voronoi_volume_A3": 13.7}, "guest_off_that_site_A": 3.4, "guest_to_neighbours_A": {"Ru": [2.26, 2.27], "Al": [2.47, 2.79, 2.95]}, "guest_Voronoi_volume_A3": 17.8, "largest_move_of_the_host_A": 0.61, "guest_Bader_charge_e": -0.82, "segregation_energy_eV": -4.49}}, {"form": "in place of Ru, 0.8 Å from the plane (the roomiest site)", "such_places_per_nm2": 0.79, "r²SCAN": {"site_without_the_guest": {"neighbours": "1 O at a mean 2.20 Å, 4 Ru at a mean 2.50 Å and 3 Al at a mean 2.84 Å", "Voronoi_volume_A3": 16.4}, "guest_off_that_site_A": 0.31, "guest_to_neighbours_A": {"Ru": [2.29, 2.3, 2.45, 2.55], "Al": [2.72, 2.97, 3.16], "O": [2.92, 3.18, 3.26, 3.35]}, "guest_Voronoi_volume_A3": 17.1, "largest_move_of_the_host_A": 0.57, "guest_Bader_charge_e": -0.64, "segregation_energy_eV": -4.26}}, {"form": "off its site, 0.9 Å from the plane, with one Ru site left empty 1.6 Å away", "such_places_per_nm2": 0.79, "r²SCAN": {"site_without_the_guest": {"neighbours": "2 O at a mean 2.29 Å, 2 Ru at a mean 2.50 Å, 5 Al at a mean 2.72 Å and 1 Si at a mean 2.67 Å", "Voronoi_volume_A3": 13.7}, "guest_off_that_site_A": 1.62, "guest_to_neighbours_A": {"Ru": [2.26, 2.31, 2.36], "Al": [2.47, 2.9, 3.07], "O": [2.92, 3.28, 3.28, 3.31, 3.52, 3.58]}, "guest_Voronoi_volume_A3": 17.1, "largest_move_of_the_host_A": 1.79, "guest_Bader_charge_e": -0.7, "segregation_energy_eV": -3.86}}, {"form": "in place of Ru, 0.6 Å from the plane", "such_places_per_nm2": 0.79, "r²SCAN": {"site_without_the_guest": {"neighbours": "1 O at a mean 2.17 Å, 4 Ru at a mean 2.65 Å and 4 Al at a mean 2.80 Å", "Voronoi_volume_A3": 15.6}, "guest_off_that_site_A": 0.5, "guest_to_neighbours_A": {"Ru": [2.24, 2.48, 2.51], "Al": [2.42], "O": [2.95, 3.25, 3.34, 3.48, 3.54]}, "guest_Voronoi_volume_A3": 17.8, "largest_move_of_the_host_A": 0.4, "guest_Bader_charge_e": -0.84, "segregation_energy_eV": -3.55}}, {"form": "in place of Ru, 0.5 Å from the plane", "such_places_per_nm2": 0.79, "r²SCAN": {"site_without_the_guest": {"neighbours": "2 O at a mean 2.17 Å and 4 Ru at a mean 2.54 Å", "Voronoi_volume_A3": 14.7}, "guest_off_that_site_A": 0.5, "guest_to_neighbours_A": {"Ru": [2.18, 2.24, 2.34], "Al": [2.55, 3.08], "O": [2.8, 2.95]}, "guest_Voronoi_volume_A3": 17.3, "largest_move_of_the_host_A": 0.55, "guest_Bader_charge_e": -0.55, "segregation_energy_eV": -3.03}}, {"form": "in place of Ru, 2.6 Å from the plane", "such_places_per_nm2": 0.79, "r²SCAN": {"site_without_the_guest": {"neighbours": "6 Ru at a mean 2.60 Å, 6 Al at a mean 2.87 Å and 2 O at a mean 3.57 Å", "Voronoi_volume_A3": 14.3}, "guest_to_neighbours_A": {"Ru": [2.26, 2.34, 2.35, 2.41, 2.42], "Al": [2.84, 2.92, 3.11, 3.15, 3.17, 3.25]}, "guest_Voronoi_volume_A3": 14.5, "largest_move_of_the_host_A": 0.68, "guest_Bader_charge_e": -0.61, "segregation_energy_eV": -2.75}}, {"form": "in place of Ru, 0.7 Å from the plane", "such_places_per_nm2": 0.79, "r²SCAN": {"site_without_the_guest": {"neighbours": "1 O at a mean 2.02 Å, 5 Ru at a mean 2.66 Å and 3 Al at a mean 2.79 Å", "Voronoi_volume_A3": 14.8}, "guest_off_that_site_A": 1.33, "guest_to_neighbours_A": {"Ru": [2.29, 2.29, 2.43], "Al": [2.41, 2.62], "O": [2.87, 3.25, 3.32]}, "guest_Voronoi_volume_A3": 17.4, "largest_move_of_the_host_A": 0.41, "guest_Bader_charge_e": -0.87, "segregation_energy_eV": -2.49}}, {"form": "off its site, 1.4 Å from the plane, with one Ru site (the tightest) left empty 1.6 Å away", "such_places_per_nm2": 0.79, "r²SCAN": {"site_without_the_guest": {"neighbours": "7 Al at a mean 2.60 Å and 6 Ru at a mean 2.94 Å", "Voronoi_volume_A3": 13.6}, "guest_off_that_site_A": 1.56, "guest_to_neighbours_A": {"Ru": [2.18, 2.23, 2.3], "Al": [2.74, 2.84, 3.16, 3.35]}, "guest_Voronoi_volume_A3": 17.6, "largest_move_of_the_host_A": 1.88, "guest_Bader_charge_e": -0.64, "segregation_energy_eV": -1.62}}], "lowest_form": {"segregation_energy_eV": {"r²SCAN": -4.26, "PBEsol": -4.08, "RPBE": -3.99}, "agreement": "The methods agree on the sign. In r²SCAN, PBEsol and RPBE the interface binds the guest. They span 0.27 eV, or 6% of the largest."}, "cohesion": {"method": "The cell is parted between its two materials by 13 Å of vacuum, with a dipole correction, and relaxed. The change in the work of separation is the guest's energy on the faces less that in its lowest form at the interface (Rice and Wang's measure), so a positive one strengthens it and a negative one embrittles it. This is ideal brittle parting, with no plasticity, and it matters only as far as the guest gathers there. r²SCAN relaxed 4 of the potential's forms on the faces. The two materials stay joined at the cell's second interface.", "lab_check": "This sort missed its lab check, of the sign of a guest's effect on adhesion. With the guest in the lowest form that counted on either face, r²SCAN (in some cases r²SCAN+rVV10) had the right sign in 12 of 13 cases where it lowers a measured adhesion, and in 6 of 11 where it raises one (3 of 11 before we found values on oxides' faces unsound, and stopped counting them). With the guest kept on the wire's face those were 9 of 13 and 9 of 11. Most of the measurements are loose, and a bare face can be far more reactive than a real one.", "doubts": ["The bare oxygen-rich face is far more reactive than a real one, and the lowest way of pairing its oxygens wasn't searched for.", "Some of these results are doubtful; see the notes after them."], "with_the_guest_on_the_face_of_the_wire": {"form": "in place of Ru, in the outermost plane of the face of RuAl", "r²SCAN": {"site_without_the_guest": {"neighbours": "4 Ru at a mean 2.53 Å and 4 Al at a mean 2.92 Å"}, "guest_to_neighbours_A": {"Ru": [2.32, 2.34, 2.44, 2.48], "Al": [2.83, 3.09, 3.14, 3.23]}, "largest_move_of_the_host_A": 0.33, "guest_Bader_charge_e": -0.65, "change_in_work_function_eV": -0.07, "segregation_energy_eV": -4.24}, "change_in_work_of_separation_eV_per_guest": {"r²SCAN": 0.02, "PBEsol": -0.17, "RPBE": 0.03}, "at_this_coverage": {"r²SCAN": {"J_m2": 0.0, "percent_of_the_clean_work": 0.0}}, "agreement": "In PBEsol it lowers the work of this parting, which may not be the easiest. In r²SCAN and RPBE the value is within 0.05 eV of zero. They span 0.20 eV, or 118% of the largest."}, "with_the_guest_on_the_face_of_the_other_material": "No value is given. That parting may be the easier one.", "notes_on_the_results": {"doubts": ["In r²SCAN, PBEsol and RPBE, on the faces, the cell without the guest is magnetic, and the guest can change its moments.", "The clean RuAl parts more easily within itself, so this isn't where the joint would break, and its own atoms may also gain by staying on the other face.", "So its faces are metastable, and the value of a guest that disturbs them is unsure by up to about 2.1 eV."]}}, "structure": {"about": "The lowest form at the interface, relaxed in r²SCAN, in Å, from the guest outwards. The interface is normal to z.", "cell": [[0.0, 8.436, 0.0], [-14.914, 0.0, 0.0], [-0.378, -0.368, 24.604]], "atoms": "S 0.00 0.00 0.00; Ru 1.39 0.26 -1.80; Ru -1.51 0.26 -1.72; Ru -1.32 -2.05 0.15; Ru 1.33 2.18 0.05; Al -0.01 -1.93 -1.92; O -1.99 1.33 1.67; Al -2.90 0.48 0.43; Al -0.21 2.46 -1.97; O -2.66 -1.03 1.41; O 0.10 2.91 1.48; O 1.04 -0.97 3.03; Si -0.93 2.13 2.50; Al 3.60 0.01 0.40; O 3.10 -1.47 1.26; O 0.09 1.38 3.53; Si 2.12 -2.01 2.48; Ru 2.90 -1.72 -1.88; O 1.51 -3.24 1.63; Al -0.15 0.28 -3.97; Al -3.12 -1.81 -1.77; Ru -0.21 -4.10 0.14; Al 2.63 -3.14 0.22; Al 2.83 2.31 -2.18; Si 0.82 0.13 4.21; O 3.76 1.16 1.75; Al -3.14 2.38 -1.91; Ru 3.55 2.85 0.00; Ru 1.38 -1.83 -3.96; Ru -1.63 -1.82 -3.91; Ru 1.41 -3.99 -1.86; Si -3.44 -1.93 2.49; Ru -1.73 -3.95 -1.79; Ru -4.54 0.30 -1.63; Ru 4.47 0.35 -1.88; Ru 1.32 2.40 -4.04; Ru -1.66 2.39 -3.97; O -1.73 3.27 3.31; Al 2.87 0.31 -4.04; O -2.40 -2.68 3.48; Al -3.12 0.30 -3.92; O -4.08 2.95 1.27; Al -3.34 -4.14 0.39; O -0.14 -0.44 5.38; O 2.26 0.44 4.88; O 3.06 -2.50 3.70; O -2.57 0.37 4.81; O -4.34 -2.95 1.55; O -4.37 -0.92 3.33; Al -0.17 -3.93 -3.99; Si 4.63 2.33 2.46; O 3.64 3.41 3.15; Si -4.11 0.34 4.32; O -4.49 1.73 3.61; O -0.25 -3.64 4.85; Si -1.75 -3.92 4.30; Ru 4.31 -3.94 -1.73; Ru 4.36 -1.80 -3.95; Si -5.20 2.38 2.28; Al -6.16 0.18 0.27; Si -1.59 -0.09 6.01; Ru 1.33 0.30 -6.08; Ru -1.65 0.31 -6.08; Ru -4.59 -1.79 -3.94; Al 2.87 -3.93 -4.02; Al 5.79 -1.85 -1.80; Al -0.18 -1.80 -6.08; Ru -4.71 -3.86 -1.76; O 5.45 3.00 1.23; Al -3.16 -3.92 -3.99; Ru 4.39 2.44 -4.02; Al -5.77 -2.87 0.34; O -6.13 1.28 1.60; Ru -4.63 2.41 -3.94; Al -0.17 2.42 -6.10; Al -6.12 -1.66 -2.01; Al 5.91 2.51 -1.89; Si 3.46 -3.93 4.32; Al -6.11 2.36 -1.83; Si 3.43 -0.07 5.89; O -6.61 -1.44 1.19; O 5.60 1.80 3.64; O 6.11 -2.82 1.61; Al 2.85 -1.79 -6.07; O 6.34 -0.54 2.87; O 4.82 -0.27 5.08; O 2.27 4.01 5.29; Al -3.12 -1.79 -6.04; Al 5.85 0.34 -4.06; Al 2.84 2.43 -6.12; O 0.40 2.85 6.60; Al 5.98 -3.99 0.34; O -2.15 -1.42 6.74; Al -6.10 0.31 -3.90; Al -3.14 2.42 -6.07; Si 0.83 -4.17 5.95; Si 6.02 0.35 4.19; O -1.49 1.09 7.11; Ru 1.34 -3.89 -6.10; Ru -1.65 -3.91 -6.09; Ru 7.19 0.33 -1.81; O 3.04 -1.47 6.62; O -2.67 4.13 5.58; Ru 4.34 0.32 -6.13; O -5.01 0.06 5.62; Ru -4.62 0.32 -6.05; O -6.17 3.58 2.85; Si 7.12 -1.83 2.32; O 0.95 -3.03 7.09; O -5.11 -3.62 4.94; O 4.84 -3.74 5.13; O 3.62 1.04 7.05; Al 5.86 -3.90 -3.92; Si -0.51 2.21 7.77; Al -0.15 0.33 -8.21; O -7.03 -2.50 3.58; Si 2.03 -2.04 7.76; Al -6.12 -3.88 -4.01; Ru 4.34 -3.88 -6.07; Ru 7.27 -1.79 -3.95; Ru 1.36 -1.79 -8.17; Si -4.16 -4.13 6.14; Ru -1.65 -1.77 -8.17; Ru 7.44 -3.84 -1.67; O 1.29 -0.78 8.42; Ru -4.63 -3.89 -6.09; Si -6.47 -3.91 4.12; Al 5.83 -1.78 -6.11; Ru 1.31 2.46 -8.21; Al 2.79 0.35 -8.21; Ru 7.35 2.44 -3.96; Ru -1.64 2.44 -8.21; O -4.72 2.91 6.73; Si -3.07 -1.98 7.94; Al -6.12 -1.78 -6.03; Al 5.84 2.44 -6.09; Al -3.16 0.34 -8.19; O 7.35 0.52 5.08; Al -6.11 2.44 -6.07; O -4.13 -3.05 7.35; Si -6.50 0.06 6.19; Al -0.19 -3.87 -8.22; O 0.35 1.53 8.96; O 5.62 2.68 6.66; O -1.37 3.40 8.41; Si 4.59 2.11 7.77; Ru 4.29 -1.76 -8.20; Si 6.04 4.10 6.02; O -3.90 -0.77 8.61; Ru -4.65 -1.78 -8.13; Ru 7.33 0.33 -6.09; Al 2.85 -3.90 -8.23; Al -3.11 -3.88 -8.19; Ru 4.33 2.44 -8.20; Si 0.91 0.18 9.65; O -6.86 -1.43 6.70; Ru -4.63 2.45 -8.18; O -2.17 -2.66 9.09; O 3.74 3.31 8.41; O 2.77 -2.83 8.95; O 7.37 3.88 5.15; O -6.51 1.09 7.44; Si -5.53 2.26 7.96; Al 5.83 0.33 -8.24; O 6.31 -3.30 7.24; Al -6.12 0.34 -8.19; O -4.48 1.72 9.06; Ru 7.30 -3.89 -6.08; Al -0.07 -1.73 -10.20; Ru 1.32 0.35 -10.37; Ru -1.65 0.32 -10.33; O 6.13 -0.95 8.43; Si -3.97 0.36 9.74; O 5.42 1.46 8.98; Si -1.59 -4.06 9.67; Al -0.17 2.45 -10.36; O -0.13 -0.60 10.63; Al 5.78 -3.87 -8.20; Si 7.13 -2.06 7.85; Al -3.25 -1.71 -10.18; Al 2.81 -1.76 -10.34; O 2.12 0.61 10.66; Al 2.79 2.46 -10.25; Al -6.13 -3.89 -8.21; Al -3.09 2.46 -10.25; O -2.67 0.51 10.67; Si 3.45 -4.12 9.64; Ru 7.30 -1.77 -8.18; Ru 1.31 -3.88 -10.33; Ru 4.27 0.36 -10.33; Ru 7.28 2.45 -8.18; Ru -1.68 -3.78 -10.46; O -0.29 -3.77 10.59; O -6.45 3.36 8.68; Si 5.97 0.10 9.65; Ru -4.69 0.40 -10.36; O -2.69 3.65 10.63; O 2.55 3.55 10.78; O -6.85 -2.54 9.10; O 4.91 -0.49 10.72; Al 5.73 -1.74 -10.26; Ru 4.33 -3.89 -10.41; Ru -4.59 -3.90 -10.31; Al -6.09 -1.79 -10.21; O -5.02 -0.11 10.93; O 4.71 -3.57 10.49; Al 5.82 2.45 -10.31; Al -6.20 2.50 -10.23; Al -0.59 0.17 12.22; Ru 0.62 -2.11 12.10; Ru 1.18 2.05 12.15; Ru -1.68 -1.89 -12.12; Si -6.55 -3.94 9.80; Al 2.43 -0.27 12.24; Ru -2.19 2.12 12.18; O -5.26 -3.87 10.81; Ru 7.33 0.31 -10.39; Al -3.47 -0.14 12.28; Al -0.43 3.93 12.24; Ru 4.11 -2.13 12.11; O -7.61 0.46 10.50; Ru 3.82 2.19 12.27; Al 2.73 -3.57 -12.29; Ru 7.23 -3.84 -10.32; Al -3.73 -4.24 11.99; Ru -4.68 -1.74 -12.30; Ru -4.70 2.36 -12.20; Al 5.70 0.52 -12.25; Al -6.61 -0.08 11.94; O 7.21 -4.33 10.91; Al 5.49 -4.32 11.98; Al -6.11 -3.90 -12.20; Ru 6.97 2.08 12.21; Ru 7.30 -1.78 -12.21"}, "notes_on_the_results": {"doubts": ["The clean interface is only metastable. ", "A form at the interface that relaxed about 0.2 eV lower isn't counted, since in it the guest and another defect lie apart.", "In r²SCAN and RPBE, at the interface, the cell without the guest is magnetic, which may be an artefact."]}, "run_times": ["relaxations with the learned potential PET-MAD, which propose the guest's sites, 3 runs (128 to 234 atoms): 57 to 1,475 s each on 16 vCPUs (AMD EPYC, Intel Xeon).", "r²SCAN relaxation, 3 runs (128 atoms): 159 to 849 s each on 8 vCPUs (AMD EPYC, Intel Xeon).", "r²SCAN single point, with a search for lower electronic states, in the DFT code, 7 runs (128 to 234 atoms): 33 to 265 s each on one H100.", "r²SCAN single point, with a search for lower electronic states, in the DFT code (128 atoms): 332 s on 16 vCPUs (Intel Xeon).", "PBEsol stresses of the perfect crystal, for its lattice, in the DFT code (2 atoms): 5 s on 16 vCPUs (AMD EPYC).", "PBEsol single point, with a search for lower electronic states, in the DFT code, 4 runs (128 to 234 atoms): 40 to 207 s each on one H100.", "PBEsol single point, with a search for lower electronic states, in the DFT code, 3 runs (128 to 234 atoms): 25 to 109 s each on one H200.", "RPBE stresses of the perfect crystal, for its lattice, in the DFT code (2 atoms): 5 s on 16 vCPUs (AMD EPYC).", "RPBE single point, with a search for lower electronic states, in the DFT code, 4 runs (128 to 234 atoms): 30 to 139 s each on one H100.", "RPBE single point, with a search for lower electronic states, in the DFT code, 3 runs (128 to 234 atoms): 24 to 135 s each on one H200.", "r²SCAN relaxation, 15 runs (234 atoms): 321 to 1,243 s each on 16 vCPUs (AMD EPYC, Intel Xeon).", "r²SCAN single point, with a search for lower electronic states, in the DFT code, 6 runs (234 atoms): 161 to 313 s each on one H200.", "r²SCAN relaxation, 2 runs (234 atoms): 57 to 61 s each on one H200.", "r²SCAN relaxation, 4 runs (234 atoms): 45 to 96 s each on one H100."]}